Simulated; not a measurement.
{"fragment": "SiHCl3", "formula": "SiHCl3", "covered_by": "Br*, 8 in the cell, or 6.5 a nm²", "face": "tetragonal MoSi₂(112)", "about": "Part of a network of reactions for the thermal atomic layer deposition of MoSi2 on itself. The slab was cut from the crystal at rev-vdW-DF2's lattice (a = 3.215, c = 7.867 Å), and is 8.3 Å thick, with its lowest 57% of atoms held and Si outermost. In rev-vdW-DF2 it had the lowest surface energy of 19 endings of 9 low-index faces that aren't polar, each in its smallest cell, at chemical potentials midway between those of the film's equilibria with its two neighbouring solids. In rev-vdW-DF2's tests of this slab with Cl, CO and an adatom, a finer k-mesh than the energies' moved an energy of adsorption by up to 0.02 eV (1.8%), a wider cell (where the site was the same) by 0.03 eV (2.3%), and more held layers by 0.09 eV (7.4%), where the percentages are of those energies' mean size. Its outer atoms shift off their symmetric places, in patterns that lie within 0.02 eV a cell of one another. The film is taken to be this form of the crystal, though it may grow in another, or be amorphous.", "method": "Plane-wave PAW DFT in our DFT code. rev-vdW-DF2 made the structures and vibrations, from starts that learned potentials proposed, and r²SCAN+rVV10, optB88-vdW and RPBE are single points on those structures. optB88-vdW is close kin to rev-vdW-DF2, so their agreement shows little. RPBE has no dispersion, so it binds large fragments too weakly, to the slab and to each other. A star marks what is adsorbed. Energies are electronic, with no zero-point energy unless they say so. PET-MAD ran with D3 dispersion. The slab is Mo24Si60, with its lowest 48 atoms held, in a cell of 1.24 nm² by 27.5 Å, with a dipole correction. Its k-mesh is 2×2 shifted for structures and 3×3 for energies, which are extrapolated from a Gaussian smearing of 0.2 eV. Each energy had a search for lower electronic states. rev-vdW-DF2's also tested for a magnet, and the other methods have spin only where it found one. In a bond or a structure the slab's atoms are marked (s) and the layer's (l), and z is from the slab's highest atom under the layer alone. Atoms count as bonded within 1.22 times the sum of their covalent radii plus 0.1 Å, and hollows of different stacking aren't told apart. Wavenumbers are with the slab held still, so by the reduced mass the stretch of a bond to one of its atoms is too low, by up to about half where that atom is much the lighter. The layer is held still too, so the stretch of a heavy atom's bond to one of its light atoms can be several times too low. The layer's copies are spectators, and whatever the equation names is added to them. Every structure has that same count, which stay whole on the slab but are arranged anew, and its energy is taken against the layer alone, as its own search arranged it, which needn't be the lowest way. What is added can squeeze the spectators into the rest of a small cell, which can cost more than on a wide face at this coverage. Only a metal atom that is added, bare or in a complex, may bond to spectators, and not if one of its ligands is their like. Any other bond to one counts as another species, and so as another step. Whether such a layer would form, or last at a process's temperature, isn't tested here.", "the_layer_alone_in_rev-vdW-DF2": {"copies_by_their_bonds": {"Br to 1 Si": 6, "Br to 1 Mo and 1 Si": 2}, "it_rebuilds_the_face": "It moves atoms of the slab by up to about 0.9 Å."}, "known_errors": ["Against 9 binding energies of H, O and small molecules on Ru, Rh and Ir, derived from measurements, the mean absolute error was 0.33 eV (29% of the mean size) in rev-vdW-DF2, 0.49 (43%) in r²SCAN+rVV10, 0.33 (29%) in optB88-vdW and 0.29 (25%) in RPBE. In rev-vdW-DF2, all of them were too strong. RPBE's error is mostly that of NH₃ and two alkanes, which it binds too weakly or not at all. In rev-vdW-DF2, 7 differences between them of over 0.2 eV (0.61 on average) were 25% off, and 100% had the right sign. So rev-vdW-DF2 missed our pass mark (0.2 eV and 25%, with differences under 50% off and 85% right in sign). Trends between faces are barely tested. No measured case had a halogen, a precursor or a large ligand, or was on Mo or a compound.", "That check is of clean faces. Among spectators only two values were checked, water's binding among O on Ru and CO's barrier to burning among O on Rh (with 0.44 of a layer, against the measured 0.5), and the mean absolute error was 0.18 eV (20% of the mean size) in rev-vdW-DF2, 0.33 (37%) in r²SCAN+rVV10, 0.18 (21%) in optB88-vdW and 0.27 (30%) in RPBE. These are too few for a pass.", "A lower arrangement may exist. A fragment that is no step's reactant has seldom had such a start.", "Of 161 random states and tops on covered faces, a search twice as long from another seed found one lower by over 0.1 eV for 29 (18%), by 1.12 eV at most, and only a higher one for 25. It found one for 1 of the 2 that had none.", "In 14 random cases with no spin in the narrower cells, VASP's r²SCAN+rVV10 gave the saddles' heights over their two ends within 0.008 eV of this program's on average (1.0% of their mean size), and 0.04 eV at worst."], "search": "The learned potential PET-MAD relaxed 112 starts, and then 64 changes to the lowest. The starts brought the free molecule down onto the layer or into a hole in it, or took its poses from the clean face, so a lower form may lie behind a barrier. Another learned potential relaxed the lowest again. DFT relaxed 3 of the proposed structures.", "reaction": "SiHCl3(g) → SiHCl3*", "its_energy_eV": {"covered": {"rev-vdW-DF2": -0.3, "r²SCAN+rVV10": -0.33, "optB88-vdW": -0.41, "RPBE": 0.18, "range": "0.59 eV, 193% of their mean size (0.11 eV without RPBE)", "signs": "differ, but only by RPBE's"}, "clean": {"rev-vdW-DF2": -0.4, "r²SCAN+rVV10": -0.41, "optB88-vdW": -0.5, "RPBE": 0.22}}, "rise_from_the_clean_face_eV": {"rev-vdW-DF2": 0.1, "r²SCAN+rVV10": 0.08, "optB88-vdW": 0.09, "RPBE": -0.05, "range": "0.15 eV, of values near zero (0.02 eV without RPBE)", "signs": "differ, but only by RPBE's"}, "in_rev-vdW-DF2": {"bonded": "it lies clear of the slab", "bonded_on_the_clean_face": "no bond to the slab", "bonds_to_the_slab_Å": "none, and the nearest contact is 4.48 Å", "own_bonds_Å": {"Cl1–Si2": 2.04, "Si2–H3": 1.48, "Si2–Cl4": 2.04, "Si2–Cl5": 2.05}, "bader_charge_e": -0.01, "bader_charges_e": {"Cl1": -0.73, "Si2": 2.8, "H3": -0.62, "Cl4": -0.74, "Cl5": -0.73}, "work_function_eV": {"the_layer_alone": 5.37, "with_it": 5.55}, "wavenumbers_cm-1": "12 16 18 31 33 43 165 165 238 467 568 570 767 777 2233", "to_the_nearest_spectators_Å": ["H3–Br(l) 3.27", "Cl4–Br(l) 3.79", "Cl4–Br(l) 3.88"], "structure_Å": "Cl1 0.00 0.00 6.47; Si2 1.05 1.08 5.09; H3 0.12 1.60 4.07; Cl4 2.44 -0.12 4.20; Cl5 1.99 2.65 6.01; Br(l) -2.39 2.83 2.37; Br(l) 2.87 -3.32 2.20; Br(l) 5.77 -0.10 2.20"}, "notes_on_the_results": {"doubts": ["SiHCl3*, with the layer, moves an atom of the slab by about 1.47 Å, so it doesn't simply lie on the face as that was cut."]}, "run_times": ["a search for a fragment's layers with the learned potential PET-MAD (102 atoms): 2,178 s on 16 vCPUs (AMD EPYC).", "anneals by molecular dynamics, and relaxations with a learned potential, and not DFT (92 atoms): 84 s on one shared H100.", "relaxations with a learned potential, and not DFT, 2 runs (92 to 97 atoms): 2 s each on one shared H100.", "rev-vdW-DF2 relaxation of a slab in our DFT code, 8 runs (92 to 97 atoms): 58 to 356 s each on 16 vCPUs (AMD EPYC, Intel Xeon).", "rev-vdW-DF2 single point on a slab in our DFT code, with a search for lower electronic states, 6 runs (92 to 97 atoms): 19 to 240 s each on 16 vCPUs (AMD EPYC, Intel Xeon).", "a search for a fragment's poses with the learned potential PET-MAD (89 atoms): 430 s on 16 vCPUs (AMD EPYC).", "a search for a fragment's poses among spectators with the learned potential PET-MAD (97 atoms): 748 s on 16 vCPUs (Intel Xeon).", "r²SCAN+rVV10 single point on a slab in our DFT code, with a search for lower electronic states, 3 runs (92 to 97 atoms): 133 to 344 s each on 16 vCPUs (AMD EPYC, Intel Xeon).", "optB88-vdW single point on a slab in our DFT code, with a search for lower electronic states, 3 runs (92 to 97 atoms): 35 to 49 s each on 16 vCPUs (AMD EPYC).", "RPBE single point on a slab in our DFT code, with a search for lower electronic states, 3 runs (92 to 97 atoms): 52 to 91 s each on 16 vCPUs (Intel Xeon).", "rev-vdW-DF2 force constants of an adsorbate by finite differences in our DFT code (97 atoms): 855 s on 16 vCPUs (Intel Xeon)."]}